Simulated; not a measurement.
{"title": "an adsorbed Al atom taking Br from the terrace, and leaving as AlBr, on Al(111) with 1 Br on the cell's terrace", "sort": "a metal adatom's uptake of a ligand, and its desorption", "process": "chemical etching, by neutral molecules or atoms in a vacuum, with no ions, light or solvent", "equation": "*Al + *Br → AlBr(g)", "notation": "A star marks an atom or group that is bound to the metal, and (g) one molecule in the gas. The adatom is written with every ligand that touches it, whether or not that also touches the terrace.", "surface": "Al(111), with one Al adatom as *Al, and 1 further Br on the terrace in each cell (0.9 per nm²). A learned potential relaxed 228 arrangements, and DFT 3 of the lowest that have just those ligands on the adatom, a further Br near it and a whole terrace. The lowest that kept those ligands and the terrace in DFT began the search for paths. But the energies count from a form that r²SCAN+rVV10 puts about 0.10 eV lower. It came from a later check, which compared the minima that DFT had already met with any new ones that a learned potential proposed and DFT relaxed, with the further Br at any distance. Another may be lower still.", "series": [{"series": "A metal's adatom takes a ligand from the terrace and desorbs (the element that it takes: Br; the atoms of that element that it already has: 0; its other ligands, which are O atoms: 0; the atoms of that element on the cell's terrace: 1)", "what_changes": "the metal and its face", "here": "Al on Al(111)"}, {"series": "A metal's adatom takes a ligand from the terrace and desorbs (the metal and its face: Al on Al(111); the atoms of that element that it already has: 0; its other ligands, which are O atoms: 0; the atoms of that element on the cell's terrace: 1)", "what_changes": "the element that it takes", "here": "Br"}, {"series": "A metal's adatom takes a ligand from the terrace and desorbs (the metal and its face: Al on Al(111); the element that it takes: Br; its other ligands, which are O atoms: 0; the atoms of that element on the cell's terrace: 1)", "what_changes": "the atoms of that element that it already has", "here": 0}], "method": {"slab": "The slab was cut from the bulk crystal, with 4 atomic layers. The lowest 2 are held at the bulk's places. For this record DFT relaxed all but the 32 held atoms of the slab's 66 (Al₆₅Br), in a periodic cell of 11.28 by 11.28 Å at 120° (1.10 nm²) that is 22.5 Å high.", "dft": "Plane-wave PAW DFT, with a cutoff of 510 eV (around which the plane waves fade out), a 3×3 mesh of k-points centred on Γ, Gaussian smearing of 0.2 eV and a dipole correction. Each gas is one molecule in a box, at the same cutoff. Structures were converged on r²SCAN+rVV10's own forces, to 0.03 eV/Å unless a doubt says otherwise, by our optimiser, in which a learned potential only chooses the next point. Each energy is then a single point with a search for lower electronic states, magnetic ones included. The values in rev-vdW-DF2 and RPBE are such single points on r²SCAN+rVV10's structures, and not those methods' own minima or saddles. RPBE has no dispersion term, so can put a state that dispersion binds, as it does a large adsorbed molecule, far too high.", "search": "Paths were searched with the potential PET-MAD (PET-MAD-S 1.6, learned from r²SCAN without spin), with D3(BJ) added. From 2 choices of reacting atoms it relaxed 95 poses with the bonds half made, tried to climb from 3 of them to saddles, and drove the bonds from 10 other starts, and found 11 paths, repeats included. The choices were of these sorts: with Br pulled along the terrace; with Br pulled off the terrace. 5 of the lowest paths were then tried in DFT. The record gives the lowest, preferring those without side reactions. Each saddle has a negative curvature in DFT, and was followed down on both sides. A lower path, or another reaction altogether, may exist. Beside those counts, a second search from 23 new starts, with another learned potential, offered DFT two further paths.", "zero_point_terms": "They are harmonic, from the vibrations of 8 atoms at and around the reacting bonds, with all the others held.", "warnings": "The optimiser's points go through the program's interface for dynamics, which can warn of a trajectory's energy whenever the search jumps to an unrelated structure. A real change of electronic state at a given structure shows against its single point, and is then listed as a doubt."}, "known_errors": ["This sort of step hasn't been checked against measurements. In a related check of 14 measured bonds of H, O, Cl and I atoms to metals, r²SCAN+rVV10 overbound by a mean 12% (28% in the four with a halogen), where RPBE erred by 5%.", "In 25 such steps whose site and path were searched again, from other seeds and harder, the barrier moved by a mean 0.09 eV (16%). It fell by 0.1 to 0.2 eV in four, and rose by 0.1 to 0.5 eV in six. ", "Energies are electronic ones, extrapolated to no smearing, with no zero-point, thermal or entropy terms and no spin–orbit coupling. They hold for this slab and coverage, and the slab's size wasn't varied for this case.", "The adatom stands for one that a step edge, an ion or earlier etching has supplied, and the cost of making it isn't included. Real metals often etch through a thicker reacted layer, or as dimers and trimers, which weren't calculated."], "doubts": ["Some of these results are doubtful; see the notes after them."], "reacting_bonds": {"mechanism_searched": "The adatom binds one more Br, which may also stay bound to the terrace. The path ends at the adsorbed AlBr, if that has a minimum, and the desorption is then given only as an energy.", "bonds_to_form": ["Al65–Br66"], "bonds_free_to_break_or_stay": ["Al51–Br66", "Al50–Br66"]}, "outcome": "One saddle was found on the path. The step's largest rise is from the path's end to the products apart. The barrier's saddle is that of the approach across the terrace, with the new bond's atoms still 4.2 Å apart. The barrier counts from before a move of 3.0 Å to the path's start, whose own saddle wasn't located. At the path's end the new ligand is on 1 terrace atom.", "values": [{"quantity": "barrier", "definition": "The energy of the saddle less that of the surface before the step. The path itself starts 0.03 eV above the latter, and no barrier between those two was calculated.", "eV": {"r²SCAN+rVV10": 0.04, "rev-vdW-DF2": 0.04, "RPBE": 0.04}, "agreement": "The slab's 2 methods with dispersion span 0.00 eV.", "zero_point_term_to_add_eV": {"r²SCAN+rVV10": -0.01}}, {"quantity": "reverse barrier", "definition": "The energy of the saddle less that of the path's end.", "eV": {"r²SCAN+rVV10": 0.2, "rev-vdW-DF2": 0.15, "RPBE": 0.2}, "agreement": "The slab's 2 methods with dispersion span 0.05 eV, or 25% of r²SCAN+rVV10's value.", "zero_point_term_to_add_eV": {"r²SCAN+rVV10": 0.0}}, {"quantity": "largest rise", "definition": "Each method's own largest rise from one state to a later one, between the reactants and the products, among the states that it calculated. In r²SCAN+rVV10 it's from the path's end to the products apart.", "eV": {"r²SCAN+rVV10": 1.45, "rev-vdW-DF2": 1.24, "RPBE": 0.76}, "agreement": "The slab's 2 methods with dispersion span 0.21 eV, or 14% of r²SCAN+rVV10's value.", "zero_point_term_to_add_eV": {"r²SCAN+rVV10": -0.02}}, {"quantity": "reaction energy", "definition": "The energy of the products apart less that of the surface before the step. It's negative where the step releases energy. The surface after was relaxed from this path's end, and may not be in its lowest form.", "eV": {"r²SCAN+rVV10": 1.29, "rev-vdW-DF2": 1.12, "RPBE": 0.61}, "agreement": "The slab's 2 methods with dispersion agree on the sign, and span 0.17 eV, or 13% of r²SCAN+rVV10's value. RPBE, without dispersion, has the same sign as r²SCAN+rVV10.", "zero_point_term_to_add_eV": {"r²SCAN+rVV10": -0.03}}, {"quantity": "reaction energy before anything leaves", "definition": "The energy of the path's end less that of the surface before the step. The path's end may not be the adsorbed product's lowest form.", "eV": {"r²SCAN+rVV10": -0.16, "rev-vdW-DF2": -0.11, "RPBE": -0.16}, "agreement": "The slab's 2 methods with dispersion agree on the sign, and span 0.05 eV, or 31% of r²SCAN+rVV10's value. RPBE, without dispersion, has the same sign as r²SCAN+rVV10.", "zero_point_term_to_add_eV": {"r²SCAN+rVV10": -0.01}}, {"quantity": "desorption energy of what leaves", "definition": "The energy of the products apart less that of the path's end. It includes the surface's relaxation afterwards, and no barrier to it was searched for. The path's end may not be the adsorbed product's lowest form.", "eV": {"r²SCAN+rVV10": 1.45, "rev-vdW-DF2": 1.24, "RPBE": 0.76}, "agreement": "The slab's 2 methods with dispersion agree on the sign, and span 0.21 eV, or 14% of r²SCAN+rVV10's value. RPBE, without dispersion, has the same sign as r²SCAN+rVV10.", "zero_point_term_to_add_eV": {"r²SCAN+rVV10": -0.02}}, {"quantity": "reaction energy to the lowest adsorbed product found", "definition": "The energy of the lowest adsorbed product of a separate search, to which no path was calculated, less that of the surface before the step. In it the adatom is on 3 terrace atoms, and has Br at 2.26 Å (clear of the terrace).", "eV": {"r²SCAN+rVV10": -0.48, "rev-vdW-DF2": -0.29, "RPBE": -0.55}, "agreement": "The slab's 2 methods with dispersion agree on the sign, and span 0.19 eV, or 40% of r²SCAN+rVV10's value. RPBE, without dispersion, has the same sign as r²SCAN+rVV10."}, {"quantity": "desorption energy from the lowest adsorbed product found", "definition": "The energy of the products apart less that of this adsorbed product. No barrier to it was searched for.", "eV": {"r²SCAN+rVV10": 1.77, "rev-vdW-DF2": 1.42, "RPBE": 1.16}, "agreement": "The slab's 2 methods with dispersion agree on the sign, and span 0.35 eV, or 20% of r²SCAN+rVV10's value. RPBE, without dispersion, has the same sign as r²SCAN+rVV10."}], "rate_constants": {"about": "log₁₀ of rates in s⁻¹ over one saddle at one site, by harmonic transition-state theory. Each takes its method's energies, and r²SCAN+rVV10's quantum vibrations of the atoms that the zero-point terms cover, with those under 50 cm⁻¹ raised to that. The spread is that of the methods with dispersion. It isn't the whole error, since tunnelling, other paths, anharmonic motion and the other atoms' entropy are left out. None is given where a barrier is too low for the theory, or from a molecule that the method binds by under 3kT. They haven't been checked against measurements, and aren't rates of growth or etching.", "tables": [{"of": "From the surface before the step over the saddle. The products lie above this saddle, so the whole step can be far slower.", "rates": [{"celsius": 25, "log10_per_second": {"r²SCAN+rVV10": 11.6, "rev-vdW-DF2": 11.7, "RPBE": 11.6}, "spread_in_decades": 0.1}, {"celsius": 250, "log10_per_second": {"r²SCAN+rVV10": 11.9, "rev-vdW-DF2": 11.9, "RPBE": 11.9}, "spread_in_decades": 0.0}, {"celsius": 600, "log10_per_second": {"r²SCAN+rVV10": 12.0, "rev-vdW-DF2": 12.1, "RPBE": 12.0}, "spread_in_decades": 0.1}]}, {"of": "Backwards from the path's end over the saddle.", "rates": [{"celsius": 25, "log10_per_second": {"r²SCAN+rVV10": 8.8, "rev-vdW-DF2": 9.7, "RPBE": 8.9}, "spread_in_decades": 0.9}, {"celsius": 250, "log10_per_second": {"r²SCAN+rVV10": 10.3, "rev-vdW-DF2": 10.8, "RPBE": 10.4}, "spread_in_decades": 0.5}, {"celsius": 600, "log10_per_second": {"r²SCAN+rVV10": 11.1, "rev-vdW-DF2": 11.4, "RPBE": 11.1}, "spread_in_decades": 0.3}]}]}, "states": {"about": "All of these are r²SCAN+rVV10's, unless a key names another method. An atom's number is its place in the cell, and a bonded neighbour is any atom within about 1.3 times the sum of the covalent radii, which at a saddle can be a mere contact. Energies count from the surface before the step, with any arriving gas far away. An imaginary wavenumber is from DFT's curvature along a direction that the optimiser's model gave, so its size is a lower limit. Bader's charges are left out where their basins were doubtful, and on a slab with covalent bonds between like atoms, where their signs can mislead. Löwdin's are on another scale, and are too positive by the electrons that their orbitals miss, as their mean shows. Where a molecule has no bound empty level, its LUMO is a state of its box. The dipole is the whole cell's, and is positive where its positive end is on top.", "in_order": [{"state": "the surface before the step", "is": "a minimum", "energy_eV": 0.0, "lengths_Å": {"Al65–Br66": 4.41, "Al51–Br66": 2.37, "Al50–Br66": 3.9}, "bonded_neighbours_Å": {"Al50": "9 Al at 2.76 to 2.86", "Al51": "Br66 2.37, 9 Al at 2.74 to 3.12", "Al65": "Al56 2.59, Al57 2.60, Al60 2.84, Al53 3.15", "Br66": "Al51 2.37"}, "loewdin_charges_e": {"Al50": 0.07, "Al51": 0.2, "Al65": 0.14, "Br66": -0.27, "mean of all atoms": 0.05}, "work_function_eV": 4.61, "dipole_e_Å": -0.32}, {"state": "the path's start", "is": "a minimum", "energy_eV": 0.03, "lengths_Å": {"Al65–Br66": 4.47, "Al51–Br66": 3.99, "Al50–Br66": 2.37}, "other_bonds_since_the_reactants": "Al51–Al65 and Al52–Al65 formed, and Al53–Al65, Al57–Al65 and Al60–Al65 parted"}, {"state": "the saddle", "is": "a saddle", "energy_eV": 0.04, "lengths_Å": {"Al65–Br66": 4.2, "Al51–Br66": 4.02, "Al50–Br66": 2.38}, "angles_deg": {"Al51–Br66–Al65": 37, "Al50–Br66–Al65": 78}, "imaginary_wavenumber_per_cm": 45, "bonded_neighbours_Å": {"Al50": "Br66 2.38, 9 Al at 2.82 to 3.09", "Al51": "10 Al at 2.61 to 3.07", "Al65": "Al51 2.61, Al56 2.62, Al52 2.79", "Br66": "Al50 2.38"}, "loewdin_charges_e": {"Al50": 0.2, "Al51": -0.05, "Al65": 0.16, "Br66": -0.27, "mean of all atoms": 0.05}, "work_function_eV": 4.6, "dipole_e_Å": -0.31, "other_bonds_since_the_reactants": "Al52–Al65 formed, and Al53–Al65, Al57–Al65 and Al60–Al65 parted"}, {"state": "the path's end", "is": "a minimum", "energy_eV": -0.16, "lengths_Å": {"Al65–Br66": 2.46, "Al51–Br66": 4.06, "Al50–Br66": 2.76}, "bonded_neighbours_Å": {"Al50": "Br66 2.76, 10 Al at 2.84 to 3.05", "Al51": "10 Al at 2.59 to 3.11", "Al65": "Br66 2.46, Al51 2.59, Al55 2.59, Al56 3.04, Al50 3.05", "Br66": "Al65 2.46, Al50 2.76"}, "loewdin_charges_e": {"Al50": 0.17, "Al51": -0.07, "Al65": 0.23, "Br66": -0.16, "mean of all atoms": 0.05}, "work_function_eV": 4.31, "dipole_e_Å": -0.12, "other_bonds_since_the_reactants": "Al50–Al65, Al51–Al65 and Al55–Al65 formed, and Al53–Al65, Al57–Al65 and Al60–Al65 parted"}, {"state": "the surface after the step", "is": "a minimum", "bonded_neighbours_Å": {"Al50": "9 Al at 2.82 to 2.83", "Al51": "9 Al at 2.81 to 2.83"}, "loewdin_charges_e": {"Al50": 0.05, "Al51": 0.05, "mean of all atoms": 0.05}, "work_function_eV": 4.14, "dipole_e_Å": 0.0}, {"state": "the leaving gas", "is": "a molecule of AlBr", "lengths_Å": {"Al65–Br66": 2.31}, "bonded_neighbours_Å": {"Al65": "Br66 2.31", "Br66": "Al65 2.31"}, "bader_charges_e": {"Al65": 0.82, "Br66": -0.82}, "loewdin_charges_e": {"Al65": 0.33, "Br66": -0.26, "mean of all atoms": 0.04}, "homo_lumo_gap_eV": {"r²SCAN+rVV10": 3.83}}]}, "structures": {"about": "Positions in Å of the reacting groups and the atoms that hold them, with the vacuum along +z. The minima and saddles are r²SCAN+rVV10's. The slab is periodic in its plane, so two bonded atoms may be printed a cell apart.", "the path's start": "Al50 4.25 -0.83 13.21; Al51 2.83 1.57 12.84; Al52 1.35 4.11 12.87; Al55 5.65 1.63 12.88; Al56 4.28 4.10 12.89; Al65 2.79 3.22 14.92; Br66 4.29 -0.94 15.58", "the saddle": "Al50 4.24 -0.86 13.21; Al51 2.77 1.52 12.80; Al52 1.43 4.06 12.96; Al55 5.59 1.68 12.93; Al56 4.30 4.18 12.83; Al65 3.16 3.03 14.89; Br66 4.29 -0.95 15.58", "the path's end": "Al50 4.23 -0.77 13.09; Al51 2.68 1.63 12.84; Al52 1.37 4.10 12.89; Al55 5.79 1.63 12.84; Al56 4.23 4.02 12.99; Al65 4.23 1.67 14.91; Br66 4.23 -0.61 15.84"}, "notes_on_the_results": {"doubts": ["At the saddle none of the step's own bonds is clearly forming or breaking: each is either well beyond a bond's length or little changed by the unstable mode, in which Al65 moves most. So it's either a very loose saddle or that of another motion on the way, such as a group's turning. Values that rest on it are this path's, and a better path may lie lower."]}, "run_times": ["search for an adatom's site with the learned potential PET-MAD and D3(BJ), 2 runs (66 atoms): 261 to 387 s each on 16 vCPUs (AMD EPYC, Intel Xeon).", "r²SCAN+rVV10 relaxation, with the learned potential PET-MAD choosing the steps, 9 runs (64 to 66 atoms): 32 to 194 s each on 16 vCPUs (AMD EPYC, AMD EPYC 9755, Intel Xeon).", "r²SCAN+rVV10 single point, with a search for lower electronic states, 12 runs (64 to 66 atoms): 84 to 230 s each on 16 vCPUs (AMD EPYC, AMD EPYC 9755, Intel Xeon).", "r²SCAN+rVV10 relaxations of a molecule in the DFT code, from several shapes and spins (2 atoms): 17 s on 8 vCPUs (AMD EPYC).", "search for the step's paths with the learned potential PET-MAD and D3(BJ) (66 atoms): 266 s on 16 vCPUs (AMD EPYC).", "starts for a second search with the learned potential PET-MAD and D3(BJ) (66 atoms): 298 s on 8 vCPUs (AMD EPYC).", "searches for saddles and their ends with a learned potential, and not DFT (66 atoms): 11 s on one shared H100.", "single points on a second search's paths with the learned potential PET-MAD and D3(BJ) (66 atoms): 29 s on 4 vCPUs (Intel Xeon).", "r²SCAN+rVV10 search for saddles and their ends in the DFT code, with the learned potential PET-MAD choosing the steps (66 atoms): 1,206 s on 16 vCPUs (AMD EPYC).", "r²SCAN+rVV10 relaxation of a molecule in the DFT code, with the learned potential PET-MAD choosing the steps, 2 runs (2 atoms): 17 to 27 s each on 8 vCPUs (AMD EPYC, Intel Xeon).", "r²SCAN+rVV10 single point of a molecule in the DFT code, with a search for lower electronic states, 2 runs (2 atoms): 30 to 35 s each on 8 vCPUs (AMD EPYC).", "rev-vdW-DF2 single point of a molecule in the DFT code, with a search for lower electronic states (2 atoms): 22 s on 8 vCPUs (AMD EPYC 9755).", "RPBE single point of a molecule in the DFT code, with a search for lower electronic states (2 atoms): 22 s on 8 vCPUs (Intel Xeon).", "rev-vdW-DF2 single point, with a search for lower electronic states, 2 runs (66 atoms): 92 to 139 s each on 16 vCPUs (AMD EPYC, AMD EPYC 9755).", "RPBE single point, with a search for lower electronic states, 2 runs (66 atoms): 101 to 108 s each on 16 vCPUs (AMD EPYC 9755, Intel Xeon).", "rev-vdW-DF2 single points on 3 structures in the DFT code, with a search for lower electronic states (66 atoms): 341 s on 16 vCPUs (AMD EPYC 9755).", "RPBE single points on 3 structures in the DFT code, with a search for lower electronic states (66 atoms): 291 s on 16 vCPUs (AMD EPYC 9755).", "r²SCAN+rVV10 force constants by finite differences in the DFT code, 4 runs (64 to 66 atoms): 473 to 875 s each on 16 vCPUs (AMD EPYC 9755, Intel Xeon).", "r²SCAN+rVV10 force constants by finite differences in the DFT code (2 atoms): 45 s on 8 vCPUs (AMD EPYC 9755)."]}